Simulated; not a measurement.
{"formula": "La3SbO3", "space_group": "C2/m", "property": "band gap", "method": {"name": "HSE06, without phonons or spin–orbit coupling, but for the values that name the coupling", "program": "dft", "known_error": "In our tests on 150 semiconductors to which it gave 1 to 4 eV, HSE06 missed the measured gap by 0.3 eV on average, and was up to about 1 eV too narrow in ionic ones."}, "notes": ["HSE06's band edges were sought on its k-mesh, at points where the ground state's bands lie at or near their edges, and where its own levels pointed to a narrower gap. So a place that symmetry doesn't fix is usually taken from those bands, and is only rough.", "The change that spin–orbit coupling makes to the gap is from HSE06 made self-consistent with it.", "Coordinates of k are in the reciprocal axes of the conventional cell."], "structure": {"cell": {"a": 13.896, "b": 4.123, "c": 12.378, "beta": 118.66}, "sites": [["La", "4i", 0.1192, 0, 0.4443], ["La", "4i", 0.128, 0, 0.8989], ["La", "4i", 0.3463, 0, 0.7934], ["Sb", "4i", 0.377, 0, 0.3171], ["O", "4i", 0.0639, 0, 0.2022], ["O", "4i", 0.3105, 0, 0.5891], ["O", "4i", 0.3393, 0, 0.9883]], "relaxed_in": "r²SCAN", "starting_structure": "a measured one from the Crystallography Open Database"}, "values": {"band_gap_eV": 1.3, "gap_type": "indirect", "valence_top_at": "Γ", "conduction_bottom_at": "near k = (1, 0.18, 0)", "least_direct_gap_eV": 1.42, "least_direct_gap_at": "zone-boundary point k = (1, 0, 0)", "band_gap_with_spin_orbit_eV": 1.26, "least_direct_gap_with_spin_orbit_eV": 1.41}, "ground_state": {"method": "r²SCAN", "program": "dft", "energy_above_hull_meV_per_atom": 0, "band_gap_eV": 0.99, "band_gap_with_spin_orbit_eV": 0.96, "magnetic_order": "none"}, "run_times": {"this_property": ["HSE06 single point with band energies, 2 runs (14 atoms): 2.5 min (24 k-points, bands at 1 k-point) and 3.2 min (54 k-points, bands at 4 k-points) on 16 vCPUs.", "HSE06+SOC single point with band energies (14 atoms, 24 k-points, bands at 1 k-point): 5.8 min on 32 vCPUs (AMD EPYC).", "Together these used 4.6 vCPU-hours."]}}